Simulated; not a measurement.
{"pair": "He–Zr", "atomic_numbers": [2, 40], "series": ["Short-range repulsion between He and another atom", "Short-range repulsion between Zr and another atom"], "about": "The energy of two neutral atoms as they're pushed together, over that of the separate atoms in the same method. It sets how an ion scatters and slows in plasma etching, sputtering and implantation. Each value is that of the lowest electronic state found with the nuclei at rest. A real collision can be too fast to stay in that state, and can eject electrons, and in a solid the neighbours change the last few eV.", "method": "All-electron calculations in PySCF, spin-unrestricted, with scalar relativity (spin-free X2C), Gaussian nuclei, density fitting and no spin–orbit coupling. The basis is Dyall's uncontracted all-electron triple-zeta one, to which we added even-tempered diffuse functions, and d and f functions in its gaps. It has no counterpoise correction. Of the functionals, r²SCAN is the main one, and only ωB97M-V has a term for dispersion.", "search": "At each distance r²SCAN searched the spins and the numbers of filled σ, π, δ and φ orbitals, in the like double-zeta basis, with real orbitals and the symmetry C2v. It moved one electron at a time, tried the neighbouring distances' configurations and orbitals, and tried opposite spins on the two atoms. The other methods ranked up to twelve of its configurations within 2 eV of its lowest, in that basis. Its own lowest few and each of theirs were then run in the triple-zeta basis, where each method gives its lowest. They all start from r²SCAN's orbitals, so they can miss a state that it puts higher or lacks, as where Hartree–Fock would part the two spins further, or slide into another of the same symmetry. No solution's stability was tested, so one may be a saddle point, and too high. For each free atom, up to eight within 2 eV were run in every method. A d-block atom was also run from every high-spin filling of its s and d orbitals, and of their hybrids. Under about 100 eV, Hartree–Fock then made a like search of its own for the pair, and gives the lower of its two results. MP2 and CCSD(T) weren't run on that search's states.", "correlated_methods": "CCSD(T) is unrestricted MP2 in the triple-zeta basis, plus the difference between CCSD(T) and MP2 in the double-zeta one, without its highest empty orbitals. For the pair it's the lowest over the configurations that are lowest in r²SCAN, ωB97M-V or MP2. A run with an amplitude over 0.6 has broken down, and isn't counted, for the pair or for an atom. CCSD(T) also needs the same Hartree–Fock determinant in both bases. So under 100 eV it isn't given where a jump in the difference between their MP2 correlation energies suggests otherwise, as at about 0.2% of points. MP2 and CCSD(T) correlate the outer 32 of the 42 electrons, and are given only at distances where a gap still lies between those and the rest. In MP2 tests of four heavy pairs that freeze shallow shells, that raised the repulsion by up to 4% at 20 to 110 eV, and by up to 16% at a few eV.", "formulas": "ZBL, Kr–C and Molière aren't calculations of this pair. They're the general screened Coulomb formulas that simulators of sputtering and implantation use, with the last two on Firsov's screening length, as in SDTrimSP's manual (Mutzke et al., report IPP 2019-02).", "numerical_checks": "A sample of 89 pairs was searched again, about twice as widely. Atoms with open d shells are the hardest to search, and there is one such atom in 39 of those pairs, and two in 14. Of the sample's 1845 distances, the second search was over 0.05 eV lower at 5 (at worst by 0.08 eV, for Mg–La at 2.2 Å, or 4% of its energy of 2.11 eV), and the first at 4 (at worst by 0.12 eV, for Br–Zr at 2 Å, or 7.1% of its energy of -1.67 eV). At 24 test geometries of 12 pairs, a much finer grid, exact integrals on the same density, and dropping fewer nearly dependent functions each moved r²SCAN's repulsion by at most 0.004 eV, and at most 0.7%.", "lab_check": "This sort of pair hasn't been checked against measurements, which we have only for pairs of noble gases. Pairs of noble gases missed our check against 26 curves of 14 pairs, which were fitted to the scattering of fast beams between 1954 and 1974, and mostly come from one review (Leonas, Sov. Phys. Usp. 15, 266 (1973)). At the middles of those curves, from 0.4 to 78 eV, r²SCAN's closest approach is off by a mean 5.4% (the mark was 5%, the signed mean is +3.7% and the worst 13%), CCSD(T)'s by 5.4% and the ZBL formula's by 9.7%. In its changes between pairs, of a mean 0.61 Å, r²SCAN is off by 21% (the mark was a third), with the right sign in 219 of the 222 over 0.1 Å.", "doubts": ["CCSD(T) puts the free Zr atom's configuration that is lowest in r²SCAN 0.7 eV over another. So the two methods' curves end in unlike atoms, and r²SCAN's last few eV are less sure, as are the formulas' errors against them."], "free_atoms_in_r²SCAN": {"He": {"spin": 0, "highest_filled_level_eV": -16.54}, "Zr": {"spin": 4, "highest_filled_level_eV": -3.19, "spin_in_other_methods": {"LDA": 2, "ωB97M-V": 2, "Hartree–Fock": 2, "MP2": 2, "CCSD(T)": 2}}}, "energies_eV": [{"distance_Å": 0.07, "r²SCAN": 9537.2, "LDA": 9536.0, "PBE0": 9536.6, "ωB97M-V": 9537.9, "Hartree–Fock": 9538.5, "MP2": 9537.2, "CCSD(T)": 9537.7, "ZBL": 9829.1, "Kr–C": 9842.7, "Molière": 9370.7}, {"distance_Å": 0.1, "r²SCAN": 5579.9, "LDA": 5577.9, "PBE0": 5579.1, "ωB97M-V": 5580.2, "Hartree–Fock": 5581.2, "MP2": 5579.8, "CCSD(T)": 5580.3, "ZBL": 5756.9, "Kr–C": 5729.3, "Molière": 5472.0}, {"distance_Å": 0.125, "r²SCAN": 3870.4, "LDA": 3868.3, "PBE0": 3869.5, "ωB97M-V": 3870.5, "Hartree–Fock": 3871.8, "MP2": 3870.1, "CCSD(T)": 3870.4, "ZBL": 4014.5, "Kr–C": 3979.9, "Molière": 3808.4}, {"distance_Å": 0.15, "r²SCAN": 2805.6, "LDA": 2803.8, "PBE0": 2804.9, "ωB97M-V": 2805.7, "Hartree–Fock": 2806.9, "MP2": 2805.3, "CCSD(T)": 2805.5, "ZBL": 2937.9, "Kr–C": 2907.0, "Molière": 2785.8}, {"distance_Å": 0.2, "r²SCAN": 1626.7, "LDA": 1625.2, "PBE0": 1626.2, "ωB97M-V": 1626.9, "Hartree–Fock": 1627.7, "MP2": 1626.4, "CCSD(T)": 1626.7, "ZBL": 1727.3, "Kr–C": 1712.0, "Molière": 1648.4}, {"distance_Å": 0.25, "r²SCAN": 1047.3, "LDA": 1045.6, "PBE0": 1046.9, "ωB97M-V": 1047.8, "Hartree–Fock": 1048.7, "MP2": 1047.2, "CCSD(T)": 1047.6, "ZBL": 1100.8, "Kr–C": 1098.4, "Molière": 1069.0}, {"distance_Å": 0.3, "r²SCAN": 725.9, "LDA": 723.6, "PBE0": 725.4, "ωB97M-V": 726.3, "Hartree–Fock": 728.2, "MP2": 725.9, "CCSD(T)": 726.3, "ZBL": 740.1, "Kr–C": 745.0, "Molière": 738.3}, {"distance_Å": 0.35, "r²SCAN": 523.5, "LDA": 521.2, "PBE0": 523.1, "ωB97M-V": 523.9, "Hartree–Fock": 526.2, "MP2": 523.7, "CCSD(T)": 524.2, "ZBL": 517.5, "Kr–C": 525.4, "Molière": 533.6}, {"distance_Å": 0.4, "r²SCAN": 383.9, "LDA": 381.9, "PBE0": 383.6, "ωB97M-V": 384.3, "Hartree–Fock": 386.3, "MP2": 384.2, "CCSD(T)": 384.6, "ZBL": 373.0, "Kr–C": 381.5, "Molière": 398.8}, {"distance_Å": 0.45, "r²SCAN": 284.3, "LDA": 282.6, "PBE0": 284.0, "ωB97M-V": 284.6, "Hartree–Fock": 286.3, "MP2": 284.5, "CCSD(T)": 284.9, "ZBL": 275.6, "Kr–C": 283.4, "Molière": 305.7}, {"distance_Å": 0.5, "r²SCAN": 212.7, "LDA": 211.3, "PBE0": 212.5, "ωB97M-V": 212.8, "Hartree–Fock": 214.3, "MP2": 212.9, "CCSD(T)": 212.9, "ZBL": 207.8, "Kr–C": 214.5, "Molière": 238.9}, {"distance_Å": 0.6, "r²SCAN": 123.8, "LDA": 122.1, "PBE0": 123.3, "ωB97M-V": 123.4, "Hartree–Fock": 124.9, "MP2": 123.5, "CCSD(T)": 123.4, "ZBL": 124.0, "Kr–C": 128.5, "Molière": 152.0}, {"distance_Å": 0.7, "r²SCAN": 75.85, "LDA": 74.17, "PBE0": 75.26, "ωB97M-V": 75.35, "Hartree–Fock": 76.8, "MP2": 75.43, "CCSD(T)": 75.44, "ZBL": 77.89, "Kr–C": 80.73, "Molière": 100.5}, {"distance_Å": 0.8, "r²SCAN": 48.55, "LDA": 46.87, "PBE0": 47.96, "ωB97M-V": 48.09, "Hartree–Fock": 49.53, "MP2": 48.16, "CCSD(T)": 48.23, "ZBL": 50.81, "Kr–C": 52.62, "Molière": 68.18}, {"distance_Å": 0.9, "r²SCAN": 31.94, "LDA": 30.28, "PBE0": 31.37, "ωB97M-V": 31.54, "Hartree–Fock": 32.96, "MP2": 31.58, "CCSD(T)": 31.71, "ZBL": 34.13, "Kr–C": 35.31, "Molière": 47.08}, {"distance_Å": 1.0, "r²SCAN": 21.25, "LDA": 19.63, "PBE0": 20.68, "ωB97M-V": 20.87, "Hartree–Fock": 22.21, "MP2": 20.88, "CCSD(T)": 21.03, "ZBL": 23.47, "Kr–C": 24.26, "Molière": 32.95}, {"distance_Å": 1.1, "r²SCAN": 14.07, "LDA": 12.58, "PBE0": 13.57, "ωB97M-V": 13.75, "Hartree–Fock": 14.96, "MP2": 13.75, "CCSD(T)": 13.9, "ZBL": 16.45, "Kr–C": 16.99, "Molière": 23.31}, {"distance_Å": 1.2, "r²SCAN": 9.161, "LDA": 7.902, "PBE0": 8.807, "ωB97M-V": 8.963, "Hartree–Fock": 10.03, "MP2": 8.968, "CCSD(T)": 9.096, "ZBL": 11.72, "Kr–C": 12.08, "Molière": 16.63}, {"distance_Å": 1.3, "r²SCAN": 5.872, "LDA": 4.827, "PBE0": 5.654, "ωB97M-V": 5.782, "Hartree–Fock": 6.585, "MP2": 5.792, "CCSD(T)": 5.897, "ZBL": 8.465, "Kr–C": 8.693, "Molière": 11.94}, {"distance_Å": 1.4, "r²SCAN": 3.704, "LDA": 2.85, "PBE0": 3.567, "ωB97M-V": 3.701, "Hartree–Fock": 4.278, "MP2": 3.723, "CCSD(T)": 3.803, "ZBL": 6.194, "Kr–C": 6.32, "Molière": 8.633}, {"distance_Å": 1.5, "r²SCAN": 2.301, "LDA": 1.616, "PBE0": 2.182, "ωB97M-V": 2.368, "Hartree–Fock": 2.762, "MP2": 2.41, "CCSD(T)": 2.463, "ZBL": 4.585, "Kr–C": 4.633, "Molière": 6.272}, {"distance_Å": 1.6, "r²SCAN": 1.409, "LDA": 0.873, "PBE0": 1.31, "ωB97M-V": 1.533, "Hartree–Fock": 1.782, "MP2": 1.601, "CCSD(T)": 1.626, "ZBL": 3.43, "Kr–C": 3.42, "Molière": 4.577}, {"distance_Å": 1.8, "r²SCAN": 0.521, "LDA": 0.143, "PBE0": 0.456, "ωB97M-V": 0.72, "Hartree–Fock": 0.773, "MP2": 0.826, "CCSD(T)": 0.81, "ZBL": 1.976, "Kr–C": 1.893, "Molière": 2.465}, {"distance_Å": 2.0, "r²SCAN": 0.206, "LDA": -0.046, "PBE0": 0.17, "ωB97M-V": 0.442, "Hartree–Fock": 0.388, "MP2": 0.553, "CCSD(T)": 0.524, "ZBL": 1.178, "Kr–C": 1.066, "Molière": 1.344}, {"distance_Å": 2.2, "r²SCAN": 0.103, "LDA": -0.053, "PBE0": 0.086, "ωB97M-V": 0.341, "Hartree–Fock": 0.243, "MP2": 0.439, "CCSD(T)": 0.412, "ZBL": 0.724, "Kr–C": 0.607, "Molière": 0.74}, {"distance_Å": 2.4, "r²SCAN": 0.067, "LDA": -0.02, "PBE0": 0.061, "ωB97M-V": 0.282, "Hartree–Fock": 0.181, "MP2": 0.364, "CCSD(T)": 0.346, "ZBL": 0.457, "Kr–C": 0.349, "Molière": 0.411}], "closest_approach": {"about": "The turning point of a head-on collision with that energy in the centre-of-mass frame, by interpolating each method's energies.", "values": [{"energy_eV": 1, "distance_Å": {"r²SCAN": 1.668, "LDA": 1.579, "PBE0": 1.651, "ωB97M-V": 1.705, "Hartree–Fock": 1.735, "MP2": 1.733, "CCSD(T)": 1.731, "ZBL": 2.066, "Kr–C": 2.022, "Molière": 2.099}, "formulas'_errors_in_%_of_r²SCAN's_distance": {"ZBL": 23.8, "Kr–C": 21.2, "Molière": 25.8}, "of_the_methods_but_Hartree–Fock": {"spread_in_%_of_r²SCAN's_distance": 9.2, "against_ZBL": "all stop the atoms closer together"}}, {"energy_eV": 3, "distance_Å": {"r²SCAN": 1.445, "LDA": 1.391, "PBE0": 1.436, "ωB97M-V": 1.447, "Hartree–Fock": 1.481, "MP2": 1.449, "CCSD(T)": 1.454, "ZBL": 1.647, "Kr–C": 1.644, "Molière": 1.736}, "formulas'_errors_in_%_of_r²SCAN's_distance": {"ZBL": 14.0, "Kr–C": 13.8, "Molière": 20.2}, "of_the_methods_but_Hartree–Fock": {"spread_in_%_of_r²SCAN's_distance": 4.4, "against_ZBL": "all stop the atoms closer together"}}, {"energy_eV": 10, "distance_Å": {"r²SCAN": 1.18, "LDA": 1.15, "PBE0": 1.171, "ωB97M-V": 1.175, "Hartree–Fock": 1.201, "MP2": 1.175, "CCSD(T)": 1.178, "ZBL": 1.248, "Kr–C": 1.257, "Molière": 1.355}, "formulas'_errors_in_%_of_r²SCAN's_distance": {"ZBL": 5.8, "Kr–C": 6.5, "Molière": 14.8}, "of_the_methods_but_Hartree–Fock": {"spread_in_%_of_r²SCAN's_distance": 2.5, "against_ZBL": "all stop the atoms closer together"}}, {"energy_eV": 30, "distance_Å": {"r²SCAN": 0.915, "LDA": 0.902, "PBE0": 0.911, "ωB97M-V": 0.912, "Hartree–Fock": 0.924, "MP2": 0.912, "CCSD(T)": 0.913, "ZBL": 0.934, "Kr–C": 0.943, "Molière": 1.027}, "formulas'_errors_in_%_of_r²SCAN's_distance": {"ZBL": 2.0, "Kr–C": 3.0, "Molière": 12.2}, "of_the_methods_but_Hartree–Fock": {"spread_in_%_of_r²SCAN's_distance": 1.4, "against_ZBL": "all stop the atoms closer together"}}, {"energy_eV": 100, "distance_Å": {"r²SCAN": 0.642, "LDA": 0.639, "PBE0": 0.641, "ωB97M-V": 0.641, "Hartree–Fock": 0.644, "MP2": 0.642, "CCSD(T)": 0.642, "ZBL": 0.645, "Kr–C": 0.653, "Molière": 0.701}, "formulas'_errors_in_%_of_r²SCAN's_distance": {"ZBL": 0.4, "Kr–C": 1.6, "Molière": 9.2}, "of_the_methods_but_Hartree–Fock": {"spread_in_%_of_r²SCAN's_distance": 0.5, "against_ZBL": "all stop the atoms closer together"}}, {"energy_eV": 300, "distance_Å": {"r²SCAN": 0.4409, "LDA": 0.4399, "PBE0": 0.4407, "ωB97M-V": 0.4411, "Hartree–Fock": 0.4421, "MP2": 0.441, "CCSD(T)": 0.4413, "ZBL": 0.4356, "Kr–C": 0.4402, "Molière": 0.4537}, "formulas'_errors_in_%_of_r²SCAN's_distance": {"ZBL": -1.2, "Kr–C": -0.2, "Molière": 2.9}, "of_the_methods_but_Hartree–Fock": {"spread_in_%_of_r²SCAN's_distance": 0.3, "against_ZBL": "all stop the atoms farther apart"}}, {"energy_eV": 1000, "distance_Å": {"r²SCAN": 0.2559, "LDA": 0.2556, "PBE0": 0.2558, "ωB97M-V": 0.2559, "Hartree–Fock": 0.2561, "MP2": 0.2559, "CCSD(T)": 0.2559, "ZBL": 0.2616, "Kr–C": 0.2615, "Molière": 0.2585}, "formulas'_errors_in_%_of_r²SCAN's_distance": {"ZBL": 2.2, "Kr–C": 2.2, "Molière": 1.0}, "of_the_methods_but_Hartree–Fock": {"spread_in_%_of_r²SCAN's_distance": 0.1, "against_ZBL": "all stop the atoms closer together"}}, {"energy_eV": 3000, "distance_Å": {"r²SCAN": 0.1446, "LDA": 0.1445, "PBE0": 0.1445, "ωB97M-V": 0.1446, "Hartree–Fock": 0.1446, "MP2": 0.1445, "CCSD(T)": 0.1446, "ZBL": 0.1482, "Kr–C": 0.1473, "Molière": 0.1438}, "formulas'_errors_in_%_of_r²SCAN's_distance": {"ZBL": 2.5, "Kr–C": 1.9, "Molière": -0.5}, "of_the_methods_but_Hartree–Fock": {"spread_in_%_of_r²SCAN's_distance": 0.0, "against_ZBL": "all stop the atoms closer together"}}]}, "momentum_transfer_cross_section": {"about": "The classical scattering integral of 1 − cos θ over the impact area, at that energy in the centre-of-mass frame, by our own quadrature. A calculated curve counts only where it's positive, so the pair's attraction is left out. The nuclear stopping is the energy that the moving atom loses to one at rest, integrated over the impact area, and so is that area times half its loss in a head-on collision. It's for the elements' mean masses, and leaves out electronic stopping.", "values": [{"energy_eV": 100, "area_Å²": {"r²SCAN": 1.65, "LDA": 1.63, "PBE0": 1.64, "ωB97M-V": 1.64, "Hartree–Fock": 1.67, "MP2": 1.64, "CCSD(T)": 1.64, "ZBL": 1.68, "Kr–C": 1.71, "Molière": 2.02}, "formulas'_errors_in_%_of_r²SCAN's_area": {"ZBL": 1.4, "Kr–C": 3.8, "Molière": 22.2}, "nuclear_stopping": {"He on Zr": {"energy_in_the_laboratory_eV": 104, "eV_Å²": {"r²SCAN": 13.9, "ZBL": 14.1}}, "Zr on He": {"energy_in_the_laboratory_eV": 2379, "eV_Å²": {"r²SCAN": 317.0, "ZBL": 321.0}}}}, {"energy_eV": 300, "area_Å²": {"r²SCAN": 0.815, "LDA": 0.811, "PBE0": 0.814, "ωB97M-V": 0.814, "Hartree–Fock": 0.819, "MP2": 0.814, "CCSD(T)": 0.814, "ZBL": 0.804, "Kr–C": 0.823, "Molière": 0.916}, "formulas'_errors_in_%_of_r²SCAN's_area": {"ZBL": -1.4, "Kr–C": 1.0, "Molière": 12.3}, "nuclear_stopping": {"He on Zr": {"energy_in_the_laboratory_eV": 313, "eV_Å²": {"r²SCAN": 20.6, "ZBL": 20.3}}, "Zr on He": {"energy_in_the_laboratory_eV": 7137, "eV_Å²": {"r²SCAN": 469.0, "ZBL": 462.0}}}}, {"energy_eV": 1000, "area_Å²": {"r²SCAN": 0.314, "LDA": 0.313, "PBE0": 0.313, "ωB97M-V": 0.314, "Hartree–Fock": 0.315, "MP2": 0.314, "CCSD(T)": 0.314, "ZBL": 0.314, "Kr–C": 0.317, "Molière": 0.323}, "formulas'_errors_in_%_of_r²SCAN's_area": {"ZBL": 0.1, "Kr–C": 1.2, "Molière": 2.8}, "nuclear_stopping": {"He on Zr": {"energy_in_the_laboratory_eV": 1044, "eV_Å²": {"r²SCAN": 26.4, "ZBL": 26.4}}, "Zr on He": {"energy_in_the_laboratory_eV": 23791, "eV_Å²": {"r²SCAN": 601.0, "ZBL": 601.0}}}}, {"energy_eV": 3000, "area_Å²": {"r²SCAN": 0.108, "LDA": 0.108, "PBE0": 0.108, "ωB97M-V": 0.108, "Hartree–Fock": 0.108, "MP2": 0.108, "CCSD(T)": 0.108, "ZBL": 0.113, "Kr–C": 0.112, "Molière": 0.109}, "formulas'_errors_in_%_of_r²SCAN's_area": {"ZBL": 4.8, "Kr–C": 4.2, "Molière": 0.9}, "nuclear_stopping": {"He on Zr": {"energy_in_the_laboratory_eV": 3132, "eV_Å²": {"r²SCAN": 27.1, "ZBL": 28.5}}, "Zr on He": {"energy_in_the_laboratory_eV": 71374, "eV_Å²": {"r²SCAN": 619.0, "ZBL": 649.0}}}}]}, "electronic_states": {"about": "In r²SCAN. The screening is the energy as a share of the bare nuclei's repulsion. The spin is the excess of electrons with one spin over those with the other, or 2S. Where S² is well over S(S + 1), the determinant mixes several spin states, and its spin needn't be the true ground state's. Other methods' spins are given where their lowest configuration's differs. A dipole is positive if the second atom's end is. The next configuration's energy is over the lowest's, and is given only where one that was run lies within 1 eV. It has to differ in its numbers of σ, π, δ or φ electrons, or of doubly filled orbitals.", "values": [{"distance_Å": 0.07, "screening": 0.58, "electrons": "18 σ, 18 π, 6 δ", "spin": 6, "S²": 12.0, "highest_filled_level_eV": -4.46, "dipole_D": 0.4, "starts_tried": 16}, {"distance_Å": 0.1, "screening": 0.484, "electrons": "18 σ, 18 π, 6 δ", "spin": 6, "S²": 12.0, "highest_filled_level_eV": -4.39, "dipole_D": 0.19, "spin_in_other_methods": {"LDA": 4, "ωB97M-V": 4, "CCSD(T)": 4}, "next_configuration_eV": 0.24, "starts_tried": 23}, {"distance_Å": 0.125, "screening": 0.42, "electrons": "19 σ, 18 π, 5 δ", "spin": 4, "S²": 6.0, "highest_filled_level_eV": -4.21, "dipole_D": 0.1, "spin_in_other_methods": {"Hartree–Fock": 6}, "next_configuration_eV": 0.25, "starts_tried": 29}, {"distance_Å": 0.15, "screening": 0.365, "electrons": "19 σ, 18 π, 5 δ", "spin": 4, "S²": 6.0, "highest_filled_level_eV": -4.23, "dipole_D": 0.12, "spin_in_other_methods": {"Hartree–Fock": 6}, "next_configuration_eV": 0.29, "starts_tried": 23}, {"distance_Å": 0.2, "screening": 0.282, "electrons": "18 σ, 18 π, 6 δ", "spin": 6, "S²": 12.0, "highest_filled_level_eV": -4.3, "dipole_D": 0.14, "spin_in_other_methods": {"LDA": 4, "PBE0": 4, "ωB97M-V": 4, "MP2": 4, "CCSD(T)": 4}, "next_configuration_eV": 0.13, "starts_tried": 23}, {"distance_Å": 0.25, "screening": 0.227, "electrons": "18 σ, 18 π, 6 δ", "spin": 6, "S²": 12.0, "highest_filled_level_eV": -4.26, "dipole_D": 0.2, "spin_in_other_methods": {"LDA": 4, "ωB97M-V": 4, "CCSD(T)": 4}, "next_configuration_eV": 0.26, "starts_tried": 23}, {"distance_Å": 0.3, "screening": 0.189, "electrons": "19 σ, 18 π, 5 δ", "spin": 4, "S²": 6.01, "highest_filled_level_eV": -4.37, "dipole_D": 0.37, "spin_in_other_methods": {"Hartree–Fock": 6}, "next_configuration_eV": 0.36, "starts_tried": 19}, {"distance_Å": 0.35, "screening": 0.159, "electrons": "19 σ, 18 π, 5 δ", "spin": 4, "S²": 6.01, "highest_filled_level_eV": -4.02, "dipole_D": 0.35, "starts_tried": 17}, {"distance_Å": 0.4, "screening": 0.133, "electrons": "19 σ, 18 π, 5 δ", "spin": 4, "S²": 6.01, "highest_filled_level_eV": -3.56, "dipole_D": 0.37, "starts_tried": 16}, {"distance_Å": 0.45, "screening": 0.111, "electrons": "19 σ, 18 π, 5 δ", "spin": 4, "S²": 6.01, "highest_filled_level_eV": -3.25, "dipole_D": 0.48, "next_configuration_eV": 0.82, "starts_tried": 16}, {"distance_Å": 0.5, "screening": 0.0923, "electrons": "19 σ, 18 π, 5 δ", "spin": 4, "S²": 6.01, "highest_filled_level_eV": -3.02, "dipole_D": 0.63, "spin_in_other_methods": {"ωB97M-V": 2, "CCSD(T)": 2}, "next_configuration_eV": 0.53, "starts_tried": 18}, {"distance_Å": 0.6, "screening": 0.0645, "electrons": "19 σ, 18 π, 5 δ", "spin": 4, "S²": 6.0, "highest_filled_level_eV": -2.74, "dipole_D": 0.96, "spin_in_other_methods": {"LDA": 2, "PBE0": 2, "ωB97M-V": 2, "Hartree–Fock": 2, "MP2": 2, "CCSD(T)": 2}, "next_configuration_eV": 0.09, "starts_tried": 22}, {"distance_Å": 0.7, "screening": 0.0461, "electrons": "20 σ, 18 π, 4 δ", "spin": 2, "S²": 2.02, "highest_filled_level_eV": -4.16, "dipole_D": 1.86, "next_configuration_eV": 0.18, "starts_tried": 22}, {"distance_Å": 0.8, "screening": 0.0337, "electrons": "20 σ, 18 π, 4 δ", "spin": 2, "S²": 2.02, "highest_filled_level_eV": -4.17, "dipole_D": 2.04, "next_configuration_eV": 0.27, "starts_tried": 22}, {"distance_Å": 0.9, "screening": 0.025, "electrons": "20 σ, 18 π, 4 δ", "spin": 2, "S²": 2.02, "highest_filled_level_eV": -4.13, "dipole_D": 1.96, "next_configuration_eV": 0.21, "starts_tried": 22}, {"distance_Å": 1.0, "screening": 0.0184, "electrons": "20 σ, 18 π, 4 δ", "spin": 2, "S²": 2.01, "highest_filled_level_eV": -4.07, "dipole_D": 1.66, "next_configuration_eV": 0.08, "starts_tried": 22}, {"distance_Å": 1.1, "screening": 0.0134, "electrons": "19 σ, 18 π, 5 δ", "spin": 4, "S²": 6.0, "highest_filled_level_eV": -2.8, "dipole_D": 1.2, "spin_in_other_methods": {"LDA": 2, "PBE0": 2, "ωB97M-V": 2, "Hartree–Fock": 2, "MP2": 2, "CCSD(T)": 2}, "next_configuration_eV": 0.06, "starts_tried": 22}, {"distance_Å": 1.2, "screening": 0.00954, "electrons": "19 σ, 18 π, 5 δ", "spin": 4, "S²": 6.0, "highest_filled_level_eV": -2.89, "dipole_D": 0.94, "spin_in_other_methods": {"LDA": 2, "PBE0": 2, "ωB97M-V": 2, "MP2": 2, "CCSD(T)": 2}, "next_configuration_eV": 0.18, "starts_tried": 23}, {"distance_Å": 1.3, "screening": 0.00663, "electrons": "19 σ, 18 π, 5 δ", "spin": 4, "S²": 6.0, "highest_filled_level_eV": -2.97, "dipole_D": 0.65, "spin_in_other_methods": {"LDA": 2, "PBE0": 2, "ωB97M-V": 2, "MP2": 2, "CCSD(T)": 2}, "next_configuration_eV": 0.29, "starts_tried": 23}, {"distance_Å": 1.4, "screening": 0.0045, "electrons": "19 σ, 18 π, 5 δ", "spin": 4, "S²": 6.0, "highest_filled_level_eV": -3.03, "dipole_D": 0.36, "spin_in_other_methods": {"LDA": 2, "ωB97M-V": 2, "MP2": 2, "CCSD(T)": 2}, "next_configuration_eV": 0.38, "starts_tried": 23}, {"distance_Å": 1.5, "screening": 0.003, "electrons": "19 σ, 18 π, 5 δ", "spin": 4, "S²": 6.0, "highest_filled_level_eV": -3.09, "dipole_D": 0.1, "spin_in_other_methods": {"LDA": 2, "ωB97M-V": 2, "MP2": 2, "CCSD(T)": 2}, "next_configuration_eV": 0.45, "starts_tried": 16}, {"distance_Å": 1.6, "screening": 0.00196, "electrons": "19 σ, 18 π, 5 δ", "spin": 4, "S²": 6.0, "highest_filled_level_eV": -3.13, "dipole_D": -0.14, "spin_in_other_methods": {"LDA": 2, "ωB97M-V": 2, "MP2": 2, "CCSD(T)": 2}, "next_configuration_eV": 0.5, "starts_tried": 19}, {"distance_Å": 1.8, "screening": 0.000813, "electrons": "19 σ, 18 π, 5 δ", "spin": 4, "S²": 6.0, "highest_filled_level_eV": -3.18, "dipole_D": -0.5, "spin_in_other_methods": {"ωB97M-V": 2, "MP2": 2, "CCSD(T)": 2}, "next_configuration_eV": 0.55, "starts_tried": 19}, {"distance_Å": 2.0, "screening": 0.000358, "electrons": "19 σ, 18 π, 5 δ", "spin": 4, "S²": 6.0, "highest_filled_level_eV": -3.21, "dipole_D": -0.68, "spin_in_other_methods": {"ωB97M-V": 2, "MP2": 2, "CCSD(T)": 2}, "next_configuration_eV": 0.42, "starts_tried": 19}, {"distance_Å": 2.2, "screening": 0.000196, "electrons": "19 σ, 18 π, 5 δ", "spin": 4, "S²": 6.0, "highest_filled_level_eV": -3.21, "dipole_D": -0.72, "spin_in_other_methods": {"ωB97M-V": 2, "MP2": 2, "CCSD(T)": 2}, "next_configuration_eV": 0.3, "starts_tried": 22}, {"distance_Å": 2.4, "screening": 0.000139, "electrons": "19 σ, 18 π, 5 δ", "spin": 4, "S²": 6.0, "highest_filled_level_eV": -3.21, "dipole_D": -0.66, "spin_in_other_methods": {"ωB97M-V": 2, "MP2": 2, "CCSD(T)": 2}, "next_configuration_eV": 0.21, "starts_tried": 22}]}, "convergence_with_the_basis": [{"distance_Å": 0.15, "r²SCAN_eV": {"double_zeta": 2809.7, "triple_zeta": 2805.6, "quadruple_zeta": 2804.8}, "triple_over_quadruple_in_%": 0.0}, {"distance_Å": 0.45, "r²SCAN_eV": {"double_zeta": 285.0, "triple_zeta": 284.3, "quadruple_zeta": 283.9}, "triple_over_quadruple_in_%": 0.1}, {"distance_Å": 0.9, "r²SCAN_eV": {"double_zeta": 32.16, "triple_zeta": 31.94, "quadruple_zeta": 31.9}, "triple_over_quadruple_in_%": 0.1}, {"distance_Å": 1.4, "r²SCAN_eV": {"double_zeta": 3.708, "triple_zeta": 3.704, "quadruple_zeta": 3.702}, "triple_over_quadruple_in_%": 0.1}], "against_VASP": {"about": "How close VASP's PAW files can come. These are other runs than those above: r²SCAN without spin and with Fermi smearing of 0.3 eV, for the pair and its atoms, so that both codes treat spin and occupations alike. The values are free energies. VASP had its PBE-made files, a cubic box of 11 Å and the stated cutoff. Its error is against PySCF with all electrons, and includes those of its frozen cores, its overlapping spheres, its cutoff and its box, and that of PySCF's basis. The box's reached 3.5% in tests with Cs, at 3 eV. VASP's error is given as a percentage only where the all-electron repulsion is over 3 eV. A null is a run that didn't converge or finish, as VASP's may not where its spheres overlap far.", "values": [{"distance_Å": 0.5, "all_electrons_eV": 212.8, "VASP_eV": {"He and Zr_sv at 400 eV": 179.0, "He_GW and Zr_sv_GW at 900 eV": 212.1}, "error_in_%": {"He and Zr_sv at 400 eV": -15.9, "He_GW and Zr_sv_GW at 900 eV": -0.3}}, {"distance_Å": 0.6, "all_electrons_eV": 123.6, "VASP_eV": {"He and Zr_sv at 400 eV": 123.8, "He_GW and Zr_sv_GW at 900 eV": 126.6}, "error_in_%": {"He and Zr_sv at 400 eV": 0.2, "He_GW and Zr_sv_GW at 900 eV": 2.5}}, {"distance_Å": 0.7, "all_electrons_eV": 75.66, "VASP_eV": {"He and Zr_sv at 400 eV": 84.39, "He_GW and Zr_sv_GW at 900 eV": 78.16}, "error_in_%": {"He and Zr_sv at 400 eV": 11.5, "He_GW and Zr_sv_GW at 900 eV": 3.3}}, {"distance_Å": 0.8, "all_electrons_eV": 48.4, "VASP_eV": {"He and Zr_sv at 400 eV": 54.97, "He_GW and Zr_sv_GW at 900 eV": 49.66}, "error_in_%": {"He and Zr_sv at 400 eV": 13.6, "He_GW and Zr_sv_GW at 900 eV": 2.6}}, {"distance_Å": 0.9, "all_electrons_eV": 31.8, "VASP_eV": {"He and Zr_sv at 400 eV": 34.78, "He_GW and Zr_sv_GW at 900 eV": 32.2}, "error_in_%": {"He and Zr_sv at 400 eV": 9.4, "He_GW and Zr_sv_GW at 900 eV": 1.3}}, {"distance_Å": 1.0, "all_electrons_eV": 21.09, "VASP_eV": {"He and Zr_sv at 400 eV": 21.89, "He_GW and Zr_sv_GW at 900 eV": 21.15}, "error_in_%": {"He and Zr_sv at 400 eV": 3.8, "He_GW and Zr_sv_GW at 900 eV": 0.3}}, {"distance_Å": 1.1, "all_electrons_eV": 13.94, "VASP_eV": {"He and Zr_sv at 400 eV": 13.99, "He_GW and Zr_sv_GW at 900 eV": 13.93}, "error_in_%": {"He and Zr_sv at 400 eV": 0.3, "He_GW and Zr_sv_GW at 900 eV": -0.1}}, {"distance_Å": 1.2, "all_electrons_eV": 9.136, "VASP_eV": {"He and Zr_sv at 400 eV": 9.103, "He_GW and Zr_sv_GW at 900 eV": 9.13}, "error_in_%": {"He and Zr_sv at 400 eV": -0.4, "He_GW and Zr_sv_GW at 900 eV": -0.1}}, {"distance_Å": 1.3, "all_electrons_eV": 5.925, "VASP_eV": {"He and Zr_sv at 400 eV": 5.961, "He_GW and Zr_sv_GW at 900 eV": 5.931}, "error_in_%": {"He and Zr_sv at 400 eV": 0.6, "He_GW and Zr_sv_GW at 900 eV": 0.1}}, {"distance_Å": 1.4, "all_electrons_eV": 3.813, "VASP_eV": {"He and Zr_sv at 400 eV": 3.867, "He_GW and Zr_sv_GW at 900 eV": 3.819}, "error_in_%": {"He and Zr_sv at 400 eV": 1.4, "He_GW and Zr_sv_GW at 900 eV": 0.2}}, {"distance_Å": 1.5, "all_electrons_eV": 2.451, "VASP_eV": {"He and Zr_sv at 400 eV": 2.48, "He_GW and Zr_sv_GW at 900 eV": 2.452}}, {"distance_Å": 1.6, "all_electrons_eV": 1.59, "VASP_eV": {"He and Zr_sv at 400 eV": 1.595, "He_GW and Zr_sv_GW at 900 eV": 1.587}}]}, "run_times": ["a free atom's levels in PySCF, in r²SCAN and then Hartree–Fock, to choose its frozen core, 2 runs (1 atoms): 2 to 7 s each on 16 vCPUs (AMD EPYC).", "all-electron runs of a free atom in PySCF: a search of its configurations in r²SCAN, and then LDA, PBE0, ωB97M-V, Hartree–Fock, MP2 and CCSD(T), 2 runs (1 atoms): 6 to 285 s each on 16 vCPUs (AMD EPYC).", "all-electron runs of the pair at each distance in PySCF: a search of its configurations in r²SCAN, and then LDA, PBE0, ωB97M-V, Hartree–Fock, MP2 and CCSD(T) (2 atoms): 3,707 s on 16 vCPUs (Intel Xeon).", "a search of the pair's configurations, in all-electron Hartree–Fock in PySCF (2 atoms): 504 s on 16 vCPUs (AMD EPYC).", "all-electron runs of a free atom in PySCF, from each high-spin filling of its s and d orbitals: r²SCAN, LDA, PBE0, ωB97M-V, Hartree–Fock, MP2 and CCSD(T) (1 atoms): 600 s on 16 vCPUs (AMD EPYC).", "all-electron r²SCAN single points without spin in PySCF, of the pair and its atoms (2 atoms): 40 s on 16 vCPUs (AMD EPYC)."]}